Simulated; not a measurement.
{"formula": "C15H8Br2O3", "space_group": "P-1", "property": "effective masses", "method": {"name": "r²SCAN+rVV10 without spin–orbit coupling or phonons, as the bare bands' conductivity masses, averaged over each edge's carriers at 300 K", "program": "The DFT code and BoltzTraP2 26.3.1"}, "notes": ["A carrier's mass is the harmonic mean over directions.", "The distance to the next band is the least at one k-point, among the states within 0.1 eV of the edge.", "A density-of-states mass gives the effective density of states at 300 K, and can lie under the conductivity mass where a band isn't parabolic.", "Values are capped at 50 mₑ. A heavier mass is only rough, and the interpolation's noise can make it far too light.", "Coordinates of k are in the reciprocal axes of the conventional cell.", "The remaining notes are on the crystal's structure and ground state.", "In a crystal of molecules, the gap in r²SCAN+rVV10 was typically 35 to 45% narrower than by G₀W₀ in our tests."], "values": {"electron_mass_mₑ": 22, "electron_masses_by_direction_mₑ": {"at 6° from a": 11, "at 6° from c": 36, "at 2° from the normal to the ac plane": "over 50"}, "electron_density_of_states_mass_mₑ": 10, "effective_density_of_conduction_states_at_300_K_per_cm3": 8.1e+20, "conduction_bottom_at": "zone-boundary point k = (0.5, −0.5, 0)", "distance_to_the_next_conduction_band_eV": 0.03, "hole_mass_mₑ": 5.8, "hole_masses_by_direction_mₑ": {"at 12° from the normal to the ab plane": 2.9, "at 24° from the normal to the bc plane": 6.7, "at 19° from b": 34}, "hole_density_of_states_mass_mₑ": 6.5, "effective_density_of_valence_states_at_300_K_per_cm3": 4.2e+20, "valence_top_at": "zone-boundary point k = (0, 0.5, −0.5)", "distance_to_the_next_valence_band_eV": 0.0}, "structure": {"cell": {"a": 6.762, "b": 6.786, "c": 14.703, "alpha": 91.71, "beta": 101.79, "gamma": 99.02}, "sites": [["C", "2i", 0.1834, 0.1609, 0.3424], ["C", "2i", 0.2099, 0.2343, 0.2579], ["C", "2i", 0.2065, 0.2953, 0.4184], ["C", "2i", 0.1981, 0.3236, 0.7695], ["C", "2i", 0.213, 0.392, 0.8609], ["C", "2i", 0.229, 0.4671, 0.7066], ["C", "2i", 0.2606, 0.4374, 0.2472], ["C", "2i", 0.2572, 0.501, 0.4097], ["C", "2i", 0.2587, 0.5973, 0.8867], ["C", "2i", 0.2845, 0.5697, 0.3234], ["C", "2i", 0.2694, 0.616, 0.5798], ["C", "2i", 0.2756, 0.6725, 0.7326], ["C", "2i", 0.2862, 0.6545, 0.4866], ["C", "2i", 0.2913, 0.7412, 0.8247], ["C", "2i", 0.3027, 0.7666, 0.6499], ["H", "2i", 0.15, 0.0021, 0.3505], ["H", "2i", 0.165, 0.1658, 0.7483], ["H", "2i", 0.1865, 0.238, 0.4844], ["H", "2i", 0.1902, 0.2866, 0.9132], ["H", "2i", 0.2825, 0.4897, 0.1805], ["H", "2i", 0.3272, 0.7287, 0.3174], ["H", "2i", 0.3292, 0.8987, 0.8464], ["H", "2i", 0.3685, 0.9692, 0.5753], ["O", "2i", 0.2232, 0.4304, 0.6146], ["O", "2i", 0.3315, 0.8358, 0.4716], ["O", "2i", 0.3524, 0.9601, 0.6413], ["Br", "2i", 0.1808, 0.0543, 0.153], ["Br", "2i", 0.2805, 0.6815, 0.0132]], "relaxed_in": "r²SCAN+rVV10", "starting_structure": "a measured one from the Crystallography Open Database"}, "ground_state": {"method": "r²SCAN+rVV10", "program": "dft", "energy_above_hull_meV_per_atom": 283, "magnetic_order": "none"}, "notes_on_the_results": {"notes": ["Electrons, whose edge lies at the zone-boundary point k = (0.5, −0.5, 0): 10.6 mₑ at 6° from a, 36.1 at 6° from c and 63 at 2° from the normal to the ac plane, with a harmonic mean of 21.7. Their density-of-states mass, with all bands and valleys, is 10.2 mₑ. At the edge's own wavevector, the next band lies 0.18 eV higher. Among the states within 0.1 eV of the edge, that vertical distance falls to about 0.03 eV.", "The remaining notes are on the crystal's structure and ground state.", "Its volume ends 7% smaller than in the measured structure from which it began. The calculation leaves out thermal and zero-point expansion."], "on_the_method": {"known_error": "We have no test on crystals of molecules or on bands as narrow as its electrons' and holes', whose masses depend strongly on the functional, and whose real carriers often hop as small polarons."}}, "run_times": {"this_property": ["r²SCAN+rVV10 single point with band energies, 6 runs (56 atoms, 18 k-points): from 6 s (bands at 1 k-point) to 1.8 min (bands at 320 k-points) on 16 vCPUs, summing to 4.2 min.", "BoltzTraP2, band interpolation and Boltzmann transport (56 atoms, 5 bands, 291 irreducible k-points): 6 s on 4 vCPUs (AMD EPYC).", "Together these used 67 vCPU-minutes."]}}